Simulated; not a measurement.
{"formula": "LaNiRhGa2", "space_group": "P4/nmm", "property": "electric field gradients and quadrupole couplings", "method": {"name": "r²SCAN", "program": "our DFT code", "known_error": "In our tests on 74 crystals, 83 quadrupole couplings of various elements lay typically 10% from the measured ones, and within 25% four times in five, though small ones can be far off."}, "notes": ["The gradients are for atoms at rest. Vzz is the tensor's principal value of largest size. A coupling is the size of eQVzz/h, for the isotope's tabulated quadrupole moment Q (Stone, IAEA, INDC(NDS)-0833, 2021). A site's number counts its element's sites in the structure's order.", "The gradient at Ni is less sure than the known error says. In our repeats of gradients over 0.3 × 10²¹ V/m² that passed our other checks, our DFT code's and VASP's sizes differed by over a quarter at 17 of 48 sites of Ni and 12 of 44 of Ir, against 4% of all others."], "caution": "Some of these results are doubtful; see the notes after them.", "values": {"sites": {"La": {"Vzz_1e21_V_per_m2": -2.64, "asymmetry": 0.0, "isotope": "139La", "quadrupole_coupling_size_MHz": 13.1, "highest_NQR_line_MHz": 2.81}, "Ni": {"Vzz_1e21_V_per_m2": -2.06, "asymmetry": 0.0, "isotope": "61Ni", "quadrupole_coupling_size_MHz": 8.07, "highest_NQR_line_MHz": 4.03}, "Rh": {"Vzz_1e21_V_per_m2": 10.0, "asymmetry": 0.0}, "Ga1": {"Vzz_1e21_V_per_m2": -1.03, "asymmetry": 0.0, "Vzz_axis": "along c", "isotope": "69Ga", "quadrupole_coupling_size_MHz": 4.24, "highest_NQR_line_MHz": 2.12}, "Ga2": {"Vzz_1e21_V_per_m2": -4.2, "asymmetry": 0.0, "Vzz_axis": "along c (towards a neighbouring Ni)", "isotope": "69Ga", "quadrupole_coupling_size_MHz": 17.4, "highest_NQR_line_MHz": 8.68}}}, "structure": {"origin_choice": 2, "cell": {"a": 4.296, "c": 9.724}, "sites": [["La", "2c", 0.25, 0.25, 0.2457], ["Ni", "2c", 0.25, 0.25, 0.6216], ["Rh", "2a", 0.75, 0.25, 0], ["Ga", "2b", 0.75, 0.25, 0.5], ["Ga", "2c", 0.25, 0.25, 0.8696]], "relaxed_in": "r²SCAN", "starting_structure": "a calculated one from the Open Quantum Materials Database"}, "ground_state": {"method": "r²SCAN", "program": "our DFT code", "energy_above_hull_meV_per_atom": 0, "magnetic_order": "none"}, "notes_on_the_results": {"notes": ["By Löwdin's projections, Ga1's p orbital along the axis of Vzz holds 0.80 electrons, and the two across it 0.76 each on average; Ga2's p orbital along the axis of Vzz holds 0.85 electrons, and the two across it 0.72 each on average. These counts move charge from anions to cations, so they compare only between sites with like neighbours, and to about 0.03 electron. In our tests an imbalance of under 0.2 electron followed the gradient poorly.", "At La, Ni and Rh, a coarser mesh of k-points may change the gradient by up to a quarter, or by 0.04 × 10²¹ V/m² where it is small."]}, "run_times": {"this_property": ["Our DFT code, r²SCAN single point with electric field gradients (10 atoms, 2,250 k-points): 23 s on 16 vCPUs (AMD EPYC).", "Our DFT code, r²SCAN single point with electric field gradients (10 atoms, 1,024 k-points): 47 s on 4 vCPUs (AMD EPYC).", "Our DFT code, r²SCAN single point (10 atoms, 486 k-points): 28 s on 4 vCPUs (AMD EPYC).", "Together these used 11 vCPU-minutes."]}}